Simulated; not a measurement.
{"formula": "Cu3Si", "space_group": "P6_3/mmc", "property": "relaxed structure and formation energy", "method": {"name": "r²SCAN", "program": "dft", "known_error": "On alloys and other crystals with few anions or none in our tests, it missed measured formation enthalpies by 0.05 eV per atom and volumes by 1.5% on average. Its competing phases and elements may have used one too. Put on one zero, their energies agreed within 0.13 meV per atom in nine of ten, but about one magnetic run in fifty ended in another state."}, "notes": ["A learned potential took the relaxation's first steps, and DFT finished it. No distortion of lower symmetry was looked for, except any that an order of spins or orbitals brings, so the crystal may be unstable against one.", "The hull is built from a list of measured and predicted phases of these elements, in the same method. Most of those were relaxed by a learned potential and then loosely by DFT, which in a few left the potential's cell as it was.", "In our tests the cohesive energies of 22 transition metals missed by 0.4 eV per atom on average, and a compound carries its elements' errors in proportion.", "The states at the Fermi level are averaged over about 0.1 eV.", "The formation energy is relative to fcc Cu and diamond Si.", "The relaxed crystal is itself among the listed phases, one from the Materials Project."], "structure": {"cell": {"a": 5.119, "c": 4.103}, "sites": [["Cu", "6h", 0.8323, 0.6646, 0.25], ["Si", "2c", "1/3", "2/3", 0.25]], "relaxed_in": "r²SCAN", "before_relaxation": {"source": "a calculated one from the Materials Project", "space_group": "P6_3/mmc", "cell": {"a": 5.135, "c": 4.075}, "sites": [["Cu", "6h", 0.832, 0.664, 0.25], ["Si", "2c", "1/3", "2/3", 0.25]]}}, "values": {"formation_energy_eV_per_atom": -0.052, "energy_above_hull_meV_per_atom": 24, "cohesive_energy_eV_per_atom": 4.14, "band_gap_eV": 0.0, "states_at_fermi_level_per_eV_per_atom": 0.25, "unenhanced_sommerfeld_coefficient_mJ_per_K2_per_mol_of_atoms": 0.59, "density_g_per_cm3": 7.8, "volume_Å3_per_atom": 11.64, "magnetic_order": "none", "dimensions_of_bonding": 3, "is_polar": false, "nearest_neighbours_Å": {"Cu–Si": 2.52}, "neighbours": {"Cu": "4 Si (2 at 2.52 and 2 at 2.56 Å) and 8 Cu (4 at 2.53, 2 at 2.54 and 2 at 2.58 Å) [anticuboctahedron]", "Si": "12 Cu (6 at 2.52 and 6 at 2.56 Å) [anticuboctahedron]"}, "shortest_distances_of_other_pairs_Å": {"Si–Si": 3.6}, "lowest_mixture_of_other_formulas": [{"formula": "Cu4Si", "space_group": "P2_13", "share_of_atoms": 0.938, "formation_energy_eV_per_atom": -0.081, "structure_is_from": "our own calculations"}, {"formula": "Si", "share_of_atoms": 0.062}], "energy_above_that_mixture_meV_per_atom": 24}, "measured": ["Measured on Cu3Si (phase not stated): formation enthalpy -13.6 kJ/mol.", "Measured on Cu3Si (phase not stated): formation enthalpy -13.6 kJ/mol, or -0.0352 eV/atom."], "notes_on_the_results": {"notes": ["Another structure of this formula, one built by analogy in space group Pmmn, lies 11 meV per atom below the crystal. That structure has a formation energy of −0.063 eV per atom and 11.6 Å³ per atom, and is listed with 8 atoms in its primitive cell. On its own mesh of k-points, that structure's gap is zero in r²SCAN.", "No lower state came from starting with parallel spins."]}, "run_times": {"relaxation_and_ground_state": ["The learned potential PET-MAD, first guess at the structure, which DFT may not use (8 atoms): 12 s on 4 vCPUs (AMD EPYC).", "r²SCAN single point, 5 runs (8 atoms): from 4 s (441 k-points, light settings) to 12 s (441 k-points, spin-polarised, light settings) on 4 vCPUs, summing to 37 s.", "r²SCAN relaxation, 2 runs (8 atoms, 6 steps): 9 s (576 k-points) and 18 s (1,200 k-points) on 4 vCPUs (AMD EPYC).", "r²SCAN single point with band energies (8 atoms, 640 k-points, bands at 209 k-points): 12 s on 4 vCPUs (Intel Xeon 6975P-C).", "Together these used 5.9 vCPU-minutes."]}}